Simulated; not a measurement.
{"formula": "LuTaO4", "space_group": "C2/c", "property": "relaxed structure and formation energy", "method": {"name": "r²SCAN", "program": "dft", "known_error": "On oxides and halides in our tests, it missed measured formation enthalpies by 0.07 eV per atom and volumes by 1% on average. Its competing phases and elements may have used any of our builds. Put on one zero, their energies agreed within 0.13 meV per atom in nine of ten, but about one magnetic run in fifty ended in another state."}, "notes": ["A learned potential took the relaxation's first steps, and DFT finished it. No distortion of lower symmetry was looked for, except any that an order of spins or orbitals brings, so the crystal may be unstable against one.", "The values with spin–orbit coupling rest on a further run, with no atom moved. All the others leave it out.", "The hull is built from a list of measured and predicted phases of these elements, in the same method. Most of those were relaxed by a learned potential and then loosely by DFT, which in a few left the potential's cell as it was.", "In our tests the cohesive energies of 22 transition metals missed by 0.4 eV per atom on average, and a compound carries its elements' errors in proportion.", "A label such as O1 counts that element's sites, in the structure's order.", "The formation energy is relative to hcp Lu (ferromagnetic in r²SCAN, unlike the real metal; the moments lower that metal by about 25 meV per Lu atom), bcc Ta and O₂ molecules.", "In a wide-gap oxide of Ti, V, Nb, Ta, Mo or W, the gap in r²SCAN is typically 0 to 15% below the measured edge of absorption, by our tests."], "values": {"formation_energy_eV_per_atom": -3.522, "energy_above_hull_meV_per_atom": 0, "cohesive_energy_eV_per_atom": 7.46, "band_gap_eV": 4.62, "gap_is_direct": false, "least_direct_gap_eV": 4.76, "density_g_per_cm3": 9.82, "volume_Å3_per_atom": 11.83, "magnetic_order": "none", "formation_energy_with_spin_orbit_eV_per_atom": -3.516, "band_gap_with_spin_orbit_eV": 4.57, "least_direct_gap_with_spin_orbit_eV": 4.69, "dimensions_of_bonding": 3, "is_polar": false, "nearest_neighbours_Å": {"Ta–O": 1.86, "Lu–O": 2.25}, "neighbours": {"Lu": "8 O at 2.25 to 2.42 Å", "Ta": "6 O (2 at 1.86, 2 at 1.94 and 2 at 2.33 Å) [2 more O at 3.03 Å]", "O1": "1 Ta at 1.86 Å and 2 Lu at 2.25 and 2.32 Å", "O2": "2 Ta at 1.94 and 2.33 Å and 2 Lu at 2.29 and 2.42 Å"}, "shortest_distances_of_other_pairs_Å": {"Ta–Ta": 3.36, "Lu–Ta": 3.47, "Lu–Lu": 3.67}, "lowest_mixture_of_other_formulas": [{"formula": "LuTa3O9", "space_group": "P2_1/m", "share_of_atoms": 0.542, "formation_energy_eV_per_atom": -3.286, "structure_is_from": "the Materials Project"}, {"formula": "Lu3TaO7", "space_group": "P-1", "share_of_atoms": 0.458, "formation_energy_eV_per_atom": -3.669, "structure_is_by_analogy": true}], "energy_above_that_mixture_meV_per_atom": -60}, "measured": ["Measured on LuTaO4 (phase not stated): density 9.75 g/cm³.", "Measured on LuTaO4 (P2/c): volume 11.92 Å³/atom (diffraction)."], "structure": {"cell": {"a": 6.918, "b": 10.831, "c": 5.025, "beta": 131.04}, "sites": [["Lu", "4e", 0, 0.1314, 0.25], ["Ta", "4e", 0, 0.6033, 0.25], ["O", "8f", 0.1612, 0.2887, 0.6608], ["O", "8f", 0.246, 0.4684, 0.2173]], "relaxed_in": "r²SCAN", "before_relaxation": {"source": "a calculated one from the Materials Project", "space_group": "C2/c", "cell": {"a": 6.888, "b": 10.763, "c": 5.01, "beta": 131.17}, "sites": [["Lu", "4e", 0, 0.1316, 0.25], ["Ta", "4e", 0, 0.6036, 0.25], ["O", "8f", 0.1635, 0.2878, 0.6613], ["O", "8f", 0.2475, 0.4685, 0.2215]]}}, "notes_on_the_results": {"notes": ["Through its 8 O, Lu shares edges with 4 Lu and 4 Ta, and corners with 4 Ta. Through its 6 O, Ta shares edges with 4 Lu and 2 Ta, and corners with 4 Lu.", "Another structure of this formula, one from the Materials Project in space group P2/c, lies 3 meV per atom below the crystal, which counts as a tie, and has nearly the same volume.", "The relaxed crystal is itself among the listed phases, one from the Materials Project, and the Materials Project or the COD lists a sample in its space group.", "No moments survive from a start with parallel spins.", "The band gap is indirect, from Γ to the zone-boundary point k = (0, 1, 0). The least direct gap lies at the zone-boundary point k = (0, 1, 0). Here k is in the reciprocal axes of the conventional cell."]}, "run_times": {"relaxation_and_ground_state": ["r²SCAN single point, 3 runs (12 atoms): from 3 s (45 k-points) to 22 s (288 k-points) on 4 vCPUs (AMD EPYC), summing to 33 s.", "r²SCAN relaxation (12 atoms, 75 k-points, 6 steps): 7 s on 4 vCPUs (AMD EPYC).", "r²SCAN single point with band energies (12 atoms, 75 k-points, bands at 142 k-points): 5 s on 16 vCPUs (AMD EPYC).", "r²SCAN single point with band energies, 2 runs (12 atoms, 75 k-points): 4 s (bands at 15 k-points) and 5 s (bands at 21 k-points) on 4 vCPUs (AMD EPYC).", "r²SCAN+SOC single point with band energies (12 atoms, 45 k-points, bands at 12 k-points): 4 s on 16 vCPUs (AMD EPYC).", "Together these used 5.7 vCPU-minutes."]}}